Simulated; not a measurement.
{"formula": "Ti2ZnIn", "space_group": "P4/mmm", "property": "magnetic ground state among collinear orders", "method": {"name": "r²SCAN", "program": "dft", "known_error": "On metals with no moment on V to Ni or in an f shell in our tests, it told rightly whether a magnet has a net moment or is an antiferromagnet in 4 of 7, gave moments to 7 of 18 that have no magnetic order, and made weak magnets' moments several times too large. Its competing phases and elements may have used any of our builds. Put on one zero, their energies agreed within 0.13 meV per atom in nine of ten, but about one magnetic run in fifty ended in another state."}, "notes": ["The moments are spins alone, and a site's is that within a sphere whose radius is about 0.4 of its atom's shortest bond.", "r²SCAN can give a metal moments that are too large, or that the real one lacks, and can choose the wrong order."], "caution": "Some of these results are doubtful; see the notes after them.", "values": {"magnetic_order": "antiferromagnetic", "kind_of_order_is_decided_in_this_method": true, "net_moment_μB_per_formula_unit": 0.0, "site_moments_μB": {"Ti": [0.99, -0.99]}, "list_of_orders": [{"order": "the ground state's order (spins opposed in none of the Ti–Ti pairs at 2.85 Å, none at 4.03 Å and all at 4.26 Å)", "energy_meV_per_magnetic_atom": -34}, {"order": "parallel spins", "energy_meV_per_magnetic_atom": 0}, {"order": "spins opposed in half of the Ti–Ti pairs at 2.85 Å, half at 4.03 Å and all at 4.26 Å", "energy_meV_per_magnetic_atom": 6.4}, {"order": "spins opposed in half of the Ti–Ti pairs at 2.85 Å, all at 4.03 Å and all at 4.26 Å (0.7 μB on Ti)", "energy_meV_per_magnetic_atom": 24}, {"order": "spins opposed in all of the Ti–Ti pairs at 2.85 Å, none at 4.03 Å and none at 4.26 Å (0.4 μB on Ti)", "energy_meV_per_magnetic_atom": 72}]}, "structure": {"cell": {"a": 4.032, "c": 4.271}, "sites": [["Ti", "2e", 0, 0.5, 0.5], ["Zn", "1a", 0, 0, 0], ["In", "1c", 0.5, 0.5, 0]], "relaxed_in": "r²SCAN", "starting_structure": "a calculated one from the Alexandria database"}, "ground_state": {"method": "r²SCAN", "program": "dft", "energy_above_hull_meV_per_atom": 0}, "notes_on_the_results": {"notes": ["By their coarse meshes of k-points, the list's energies can be several meV off.", "Spins are parallel out to 4.03 Å, and opposed in all of the Ti–Ti pairs at 4.27 Å and in all at 5.13 Å. The spins form alternating (001) layers, 4.3 Å apart.", "This is the lowest state found from ten collinear starts. The list's distances and energies, per Ti, are from rougher runs with fewer k-points, on the structure relaxed from parallel spins. With the two compared states relaxed and with the full k-points, this state lies 36 meV per Ti below parallel spins. The list leaves out further states, from +28 up."]}}